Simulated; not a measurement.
{"material": "P-3m1 NiTe₂(0001) on R-3m Bi(0001)", "family": "joints between two conductors", "design": {"substrate": "Bi", "film": "NiTe2", "fit": 1}, "method": "One abrupt interface between two stoichiometric slabs in vacuum, at 0 K, with the film strained to the substrate. Indices are on the axes of each space group's standard setting. Each crystal was relaxed beforehand in r²SCAN+rVV10 in VASP. The learned potential PET-MAD ranked its faces and endings, and with D3 chose the arrangement, and but for magnetic metals and some other magnets set the film's thinning and inner displacements and each slab's far face, which DFT holds as they are. r²SCAN+rVV10 in our DFT code (PAW, 480 eV, dipole correction) relaxed up to 6 Å on each side of the interface, and the same atoms of each slab alone, for up to three pairs of endings. The values are those of the pair with the highest work of separation less the cost of its two cuts, which is the potential's less what the bare slabs gain in DFT.", "check_against_measurements": {"summary": "The works were compared with published values for 30 pairs. The 6 pairs of solid elements, whose values rest on estimated surface energies, were 0.27 J/m² off (root mean square), but the 24 of a metal on a carbide, nitride or boride, mostly measured as liquid drops and then raised by 28% (the median by which the solid metals' calculated surface energies exceed their liquids' measured surface tensions), were 1.3 J/m² too high on average, and their differences hardly beat predicting none (1.15 against 1.26 J/m²). The work functions of 41 faces, nearly all of elements, were 0.31 eV off, and 0.11 eV too low on average. Works between other compounds, and the distance, are unchecked. About a fifth of the library was added after this comparison: most of its magnets, ordered alloys and semimetals, every crystal of over 24 atoms, and those with Pr, Nd or a noble gas.", "properties": {"work of separation": {"bar": "missed, with an error in a change of 1.18 J/m², against a bar of 0.45 and 1.44 for predicting no change", "least_change_taken_as_resolved": "1.45 J/m²"}, "contact potential": {"bar": "missed, with an error in a change of 0.41 eV, against a bar of 0.30 and 0.82 for predicting no change", "least_change_taken_as_resolved": "0.45 eV"}}}, "warnings": ["Nothing tests how far the two crystals would react in time, or whether this interface could be grown. Other faces, endings or oxygen contents can give very different values."], "caution": "Some of these results are doubtful; see the notes after them.", "substrate": {"formula": "Bi", "space_group": "R-3m", "lattice_lengths_A": [4.524, 4.524, 12.052], "face": "(0001)", "cells_in_the_ending": 1, "outer_planes_before_relaxing": "Bi, Bi at 1.6 Å", "bare_work_function_eV": 4.11}, "film": {"formula": "NiTe2", "space_group": "P-3m1", "lattice_lengths_A": [3.849, 3.849, 5.288], "face": "(0001)", "cells_in_the_ending": 1, "outer_planes_before_relaxing": "Te, Ni at 1.3 Å, Te at 2.6 Å", "on_the_relaxed_bare_face": "each element's outermost atom lies at a depth of 0.0 Å for Te and 1.3 Å for Ni", "note": "The lattice lengths are the unstrained crystal's, and the bare levels the strained film's.", "bare_work_function_eV": 4.7}, "fit": "4 cells of NiTe₂(0001) on 3 of Bi(0001), with [2-1-10] along [10-10], in 53.2 Å² and 54 atoms; the film is strained by +1.8% and +1.8% in the plane and −2.4% along its normal", "values": {"work_of_separation_J_per_m2": 0.47, "shortest_distance_across_A": 3.19, "contact_potential_eV": 0.58}, "standard_errors": {}, "definitions": {"work_of_separation_J_per_m2": "The energy to part the interface into two relaxed slabs, with the film still strained.", "shortest_distance_across_A": "The shortest distance between an atom of the substrate and one of the film.", "contact_potential_eV": "The film's work function less the substrate's, on the bare faces that join."}, "search": ["the learned potential PET-MAD, with D3's dispersion, relaxed 32 placings, and has a work of separation of 0.49 J/m² for this one", "Bi ends, before relaxing and in one cell of its face, in Bi, Bi at 1.6 Å", "NiTe₂ ends, before relaxing and in one cell of its face, in Te, Ni at 1.3 Å, Te at 2.6 Å"], "other_endings": [], "bonding": "shortest distance across 3.19 Å (Te–Bi, the film's atom first); contacts within 1.17 times their covalent radii and 0.7 Å of both atoms' shortest: Te–Bi 1.9 per nm² at 3.19 Å", "structure": {"cell_A": [[0.0, 7.835, 0.0], [-6.786, -3.918, 0.0], [0.0, 0.0, 40.32]], "symbols": "Bi Bi Bi Bi Bi Bi Bi Bi Bi Bi Bi Bi Bi Bi Bi Bi Bi Bi Te Ni Te Te Ni Te Te Ni Te Te Ni Te Te Ni Te Te Ni Te Te Ni Te Te Ni Te Te Ni Te Te Ni Te Te Ni Te Te Ni Te", "substrate_atoms": 18, "positions_from_the_learned_potential_A": [[-4.53, 2.62, 7.31], [-2.27, 3.92, 8.91], [-2.26, 1.3, 11.46], [-4.53, 2.61, 13.06], [-6.78, -3.85, 15.51], [-2.25, 1.34, 17.16], [-0.01, 2.62, 7.31], [-4.53, 0.01, 8.91], [-4.53, -2.61, 11.46], [-0.0, 2.61, 13.05], [-2.34, 3.89, 15.45], [-4.51, -2.6, 17.14], [-2.27, -1.3, 7.31], [-0.01, 0.01, 8.91], [-0.0, 5.22, 11.46], [-2.27, 6.52, 13.05], [-4.45, -0.01, 15.49], [-0.01, 5.2, 16.96], [-2.07, 5.56, 33.01], [-4.33, -2.28, 31.72], [-3.2, -0.32, 30.48], [-2.06, 5.56, 27.8], [-4.33, -2.27, 26.52], [-3.2, -0.31, 25.25], [-2.09, 5.56, 22.6], [-4.35, -2.31, 21.34], [-3.22, -0.35, 20.03], [-2.07, 1.64, 33.01], [-4.33, 1.64, 31.72], [-3.2, 3.6, 30.48], [-2.06, 1.65, 27.8], [-4.33, 1.65, 26.52], [-3.2, 3.6, 25.25], [-2.07, 1.65, 22.59], [-4.32, 1.62, 21.33], [-3.21, 3.59, 20.03], [-5.46, 3.6, 33.01], [-0.93, -0.32, 31.72], [-6.59, -2.28, 30.48], [-5.46, 3.6, 27.8], [-0.93, -0.31, 26.52], [-6.59, -2.27, 25.25], [-5.49, 3.58, 22.6], [-0.96, -0.31, 21.32], [-6.61, -2.27, 20.02], [-5.46, -0.32, 33.01], [-0.93, 3.6, 31.72], [-6.59, 1.64, 30.48], [-5.46, -0.31, 27.8], [-0.93, 3.6, 26.52], [-6.59, 1.65, 25.25], [-5.46, -0.34, 22.6], [-0.95, 3.59, 21.33], [-6.6, 1.64, 20.1]], "relaxed_positions_A": [[-4.53, 2.62, 7.31], [-2.27, 3.92, 8.91], [-2.26, 1.3, 11.46], [-4.53, 2.61, 13.06], [-6.77, -3.85, 15.52], [-2.25, 1.34, 17.17], [-0.01, 2.62, 7.31], [-4.53, 0.01, 8.91], [-4.53, -2.61, 11.46], [-0.01, 2.62, 13.05], [-2.34, 3.88, 15.45], [-4.5, -2.6, 17.16], [-2.27, -1.3, 7.31], [-0.01, 0.01, 8.91], [-0.0, 5.22, 11.46], [-2.27, 6.53, 13.05], [-4.44, -0.01, 15.49], [-0.01, 5.2, 16.95], [-2.07, 5.56, 33.0], [-4.33, -2.28, 31.71], [-3.2, -0.32, 30.46], [-2.07, 5.56, 27.78], [-4.33, -2.27, 26.51], [-3.2, -0.31, 25.24], [-2.1, 5.55, 22.62], [-4.35, -2.31, 21.35], [-3.22, -0.37, 20.03], [-2.07, 1.64, 33.0], [-4.33, 1.64, 31.71], [-3.2, 3.6, 30.46], [-2.07, 1.65, 27.78], [-4.33, 1.65, 26.51], [-3.2, 3.61, 25.24], [-2.07, 1.64, 22.62], [-4.32, 1.62, 21.34], [-3.21, 3.58, 20.04], [-5.46, 3.6, 33.0], [-0.93, -0.32, 31.71], [-6.59, -2.28, 30.46], [-5.46, 3.61, 27.78], [-0.93, -0.31, 26.51], [-6.59, -2.27, 25.24], [-5.49, 3.57, 22.61], [-0.97, -0.31, 21.33], [-6.61, -2.27, 20.02], [-5.46, -0.31, 33.0], [-0.93, 3.6, 31.71], [-6.59, 1.64, 30.46], [-5.46, -0.31, 27.78], [-0.93, 3.61, 26.51], [-6.59, 1.65, 25.24], [-5.46, -0.34, 22.62], [-0.95, 3.59, 21.33], [-6.59, 1.65, 20.11]], "largest_force_eV_per_A": 0.012}, "notes_on_the_results": {"warnings": ["Bi has few states at its Fermi level, which its faces, strain or doping can therefore move, and it's calculated without spin–orbit coupling."]}, "run_times": ["structure search with the learned potential PET-MAD and D3 (54 atoms): 75 s on 16 vCPUs (AMD EPYC).", "r²SCAN+rVV10 relaxation of a slab in our DFT code, 3 runs (18 to 54 atoms): 32 to 165 s each on 16 vCPUs (AMD EPYC, Intel Xeon).", "r²SCAN+rVV10 single point of a slab in our DFT code (54 atoms): 228 s on 60 vCPUs (AMD EPYC).", "r²SCAN+rVV10 single point of a slab in our DFT code, 2 runs (18 to 36 atoms): 82 to 95 s each on 16 vCPUs (AMD EPYC)."]}